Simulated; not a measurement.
{"title": "Cl* + H* → HCl(g), at neighbouring atoms of two dimers in one row (Si–Cl and Si–H) on Si(001)-2×1, with one Ga atom in the nearest like top site that isn't bonded to the site", "sort": "recombinative desorption", "process": "epitaxy on Si from the vapour, or its doping, pretreatment or contamination", "equation": "Cl* + H* → HCl(g)", "surface": "Si(001)-2×1, with one Ga atom in the nearest like top site that isn't bonded to the site: rows of dimers, eight to a cell. It is clean but for the reacting site. The site is neighbouring atoms of two dimers in one row (Si and Si), of which the first bears Cl and the second H. In the equation, * marks a group on the surface.", "series": [{"series": "recombinative desorption, as a guest atom changes (reaction: Cl* + H* → HCl(g); crystal: Si; face: (001)-2×1; cover of the other sites: none; at neighbouring atoms of two dimers in one row (Si–Cl and Si–H))", "what_changes": "a guest atom", "here": "with one Ga atom in the nearest like top site that isn't bonded to the site"}, {"series": "recombinative desorption, as the reaction changes (crystal: Si; face: (001)-2×1; cover of the other sites: none; site: neighbouring atoms of two dimers in one row; a guest atom: with one Ga atom in the nearest like top site that isn't bonded to the site)", "what_changes": "the reaction", "here": "Cl* + H* → HCl(g), at neighbouring atoms of two dimers in one row (Si–Cl and Si–H)"}, {"series": "recombinative desorption, as the site changes (reaction: Cl* + H* → HCl(g); crystal: Si; face: (001)-2×1; cover of the other sites: none; a guest atom: with one Ga atom in the nearest like top site that isn't bonded to the site)", "what_changes": "the site", "here": "at neighbouring atoms of two dimers in one row (Si–Cl and Si–H)"}, {"series": "recombinative desorption, as the cover of the other sites changes (reaction: Cl* + H* → HCl(g); crystal: Si; face: (001)-2×1; a guest atom: with one Ga atom in the nearest like top site that isn't bonded to the site; at neighbouring atoms of two dimers in one row (Si–Cl and Si–H))", "what_changes": "the cover of the other sites", "here": "none"}], "method": {"slab": "The slab has 7 atomic layers, and was built at the bulk's r²SCAN+rVV10 lattice constants. Its lowest two layers are held, as is the underside's ending of H. The top's reconstruction and cover were chosen, and weren't tested against others. For this record DFT relaxed all but the 64 held atoms of the slab's 146 (GaSi₁₁₁H₃₃Cl), in a periodic cell of 15.37 by 15.37 Å at 90° (2.36 nm²) that is 22.5 Å high.", "dft": "Plane-wave PAW DFT in our DFT code, with a cutoff of 510 eV (around which the plane waves fade out), the single k-point (0.25, 0.25), Gaussian smearing of 0.02 eV and a dipole correction. Each gas is one molecule in a box, at the same cutoff. Structures were converged on r²SCAN+rVV10's own forces, to 0.03 eV/Å unless a doubt says otherwise, by our optimiser, in which a learned potential only chooses the next point. Each energy is then a single point with a search for lower electronic states, magnetic ones included. The values in HSE06-D3(BJ), rev-vdW-DF2 and RPBE are such single points on r²SCAN+rVV10's structures, and not those methods' own minima or saddles. RPBE has no dispersion term, so can put a state that dispersion binds, as it does a large adsorbed molecule, far too high. The values on a finer k-mesh are single points on the same structures. VASP 6.6.1 repeated r²SCAN+rVV10's single points, with its own PAW datasets and a cutoff of 600 eV.", "search": "Paths were searched with the potential PET-MAD (PET-MAD-S 1.6, learned from r²SCAN without spin), with D3(BJ) added. From 1 choice of reacting atoms it relaxed 80 poses with the bonds half made, tried to climb from 1 of them to saddles, and drove the bonds from 10 other starts, and found 10 paths, repeats included. One of the lowest paths was then tried in DFT. Each saddle has a negative curvature in DFT, and was followed down on both sides. A lower path, or another reaction altogether, may exist.", "zero_point_terms": "They are harmonic, from the vibrations of 9 atoms at and around the reacting bonds, with all the others held. Each is for r²SCAN+rVV10's own states, and needn't suit a method whose value is between others.", "warnings": "The optimiser's points go through the program's interface for dynamics, which can warn of a trajectory's energy whenever the search jumps to an unrelated structure. A real change of electronic state at a given structure shows against its single point, and is then listed as a doubt."}, "known_errors": ["This sort of step missed our check against measurements. Against 6 measured barriers to the desorption of H₂ from Si, Ge and diamond, and of HCl and HBr from Ge, with zero-point terms added and the lowest of our mechanisms for each, r²SCAN+rVV10 was off by 0.33 eV on average (15% of their mean size), and too high in 4. On the same structures the error was 0.34 eV (15%) in HSE06-D3(BJ), 0.43 eV (19%) in rev-vdW-DF2, 0.49 eV (21%) in RPBE. Of 8 differences over 0.3 eV between those cases, r²SCAN+rVV10 had the right sign in 8, and was off by 0.63 eV (39%) on average. Most of the references rest on desorption peaks with an assumed prefactor, and are uncertain by about 15%. The largest misses, on diamond, are each for one mechanism. ", "In 94 random steps of this kind, a second search with two to four times the tries found a path more than 0.1 eV lower, or one with no barrier, in 6, where barriers averaged 1.0 eV. Six slower ones hadn't ended, and neither search can find a mechanism that wasn't among its routes.", "On our structures, mostly of non-metals, VASP's single points repeated 133 of r²SCAN+rVV10's barriers to 0.008 eV on average (1% of their mean size), and 159 reaction energies to 0.012 eV (1%). A finer k-mesh moved such values by under 0.01 eV on average (under 1%), and by 0.17 eV at most.", "Energies are electronic ones, extrapolated to no smearing, with no zero-point, thermal or entropy terms and no spin–orbit coupling. They hold for this slab and coverage, and the slab's size wasn't varied for this case."], "doubts": ["Some of these results are doubtful; see the notes after them."], "reacting_bonds": {"site_and_mechanism": "the two groups join and leave", "bonds_to_form": ["Cl146–H145"], "bonds_to_break": ["Si15–H145"], "bonds_free_to_break_or_stay": ["Si11–Cl146"]}, "outcome": "One saddle was found on the path. The path's largest rise is from the surface before the step to the products apart.", "values": [{"quantity": "barrier", "definition": "The energy of the saddle less that of the surface before the step.", "eV": {"r²SCAN+rVV10": 2.53, "HSE06-D3(BJ)": 2.39, "rev-vdW-DF2": 2.11, "RPBE": 2.09, "r²SCAN+rVV10 on a finer k-mesh": 2.53, "r²SCAN+rVV10 in VASP": 2.54}, "agreement": "The slab's 3 methods with dispersion span 0.42 eV, or 17% of r²SCAN+rVV10's value.", "zero_point_term_to_add_eV": {"r²SCAN+rVV10": -0.06}}, {"quantity": "reverse barrier", "definition": "The energy of the saddle less that of the path's end.", "eV": {"r²SCAN+rVV10": 0.11, "HSE06-D3(BJ)": 0.13, "rev-vdW-DF2": 0.12, "RPBE": 0.11, "r²SCAN+rVV10 on a finer k-mesh": 0.11, "r²SCAN+rVV10 in VASP": 0.11}, "agreement": "The slab's 3 methods with dispersion span 0.02 eV, or 18% of r²SCAN+rVV10's value.", "zero_point_term_to_add_eV": {"r²SCAN+rVV10": 0.01}}, {"quantity": "largest rise", "definition": "Each method's own largest rise from one state to a later one, between the reactants and the products, among the states that it calculated. In r²SCAN+rVV10 it's from the surface before the step to the products apart.", "eV": {"r²SCAN+rVV10": 2.8, "HSE06-D3(BJ)": 2.7, "rev-vdW-DF2": 2.36, "RPBE": 2.09, "r²SCAN+rVV10 on a finer k-mesh": 2.8, "r²SCAN+rVV10 in VASP": 2.81}, "agreement": "The slab's 3 methods with dispersion span 0.44 eV, or 16% of r²SCAN+rVV10's value.", "zero_point_term_to_add_eV": {"r²SCAN+rVV10": -0.09}}, {"quantity": "reaction energy", "definition": "The energy of the products apart less that of the surface before the step. It's negative where the step releases energy. The surface after is the lowest of 3 relaxed forms.", "eV": {"r²SCAN+rVV10": 2.8, "HSE06-D3(BJ)": 2.7, "rev-vdW-DF2": 2.36, "RPBE": 2.05, "r²SCAN+rVV10 on a finer k-mesh": 2.8, "r²SCAN+rVV10 in VASP": 2.81}, "agreement": "The slab's 3 methods with dispersion agree on the sign, and span 0.44 eV, or 16% of r²SCAN+rVV10's value. RPBE, without dispersion, has the same sign as r²SCAN+rVV10.", "zero_point_term_to_add_eV": {"r²SCAN+rVV10": -0.09}}, {"quantity": "reaction energy before anything leaves", "definition": "The energy of the path's end less that of the surface before the step.", "eV": {"r²SCAN+rVV10": 2.43, "HSE06-D3(BJ)": 2.27, "rev-vdW-DF2": 1.99, "RPBE": 1.98, "r²SCAN+rVV10 on a finer k-mesh": 2.43, "r²SCAN+rVV10 in VASP": 2.43}, "agreement": "The slab's 3 methods with dispersion agree on the sign, and span 0.44 eV, or 18% of r²SCAN+rVV10's value. RPBE, without dispersion, has the same sign as r²SCAN+rVV10.", "zero_point_term_to_add_eV": {"r²SCAN+rVV10": -0.07}}, {"quantity": "desorption energy of what leaves", "definition": "The energy of the products apart less that of the path's end. It includes the surface's relaxation afterwards, and no barrier to it was searched for.", "eV": {"r²SCAN+rVV10": 0.38, "HSE06-D3(BJ)": 0.44, "rev-vdW-DF2": 0.38, "RPBE": 0.07, "r²SCAN+rVV10 on a finer k-mesh": 0.38, "r²SCAN+rVV10 in VASP": 0.38}, "agreement": "The slab's 3 methods with dispersion agree on the sign, and span 0.06 eV, or 16% of r²SCAN+rVV10's value. RPBE, without dispersion, has the same sign as r²SCAN+rVV10.", "zero_point_term_to_add_eV": {"r²SCAN+rVV10": -0.02}}], "rate_constants": {"about": "log₁₀ of rates in s⁻¹ over one saddle at one site, by harmonic transition-state theory. Each takes its method's energies, and r²SCAN+rVV10's quantum vibrations of the atoms that the zero-point terms cover, with those under 50 cm⁻¹ raised to that. The spread is that of the methods with dispersion. It isn't the whole error, since tunnelling, other paths, anharmonic motion and the other atoms' entropy are left out. None is given where a barrier is too low for the theory, or from a molecule that the method binds by under 3kT. They haven't been checked against measurements, and aren't rates of growth or etching.", "tables": [{"of": "From the surface before the step over the saddle. The products lie above this saddle, so the whole step can be far slower.", "rates": [{"celsius": 400, "log10_per_second": {"r²SCAN+rVV10": -4.1, "HSE06-D3(BJ)": -3.1, "rev-vdW-DF2": -1.0, "RPBE": -0.9}, "spread_in_decades": 3.1}, {"celsius": 600, "log10_per_second": {"r²SCAN+rVV10": 0.2, "HSE06-D3(BJ)": 1.0, "rev-vdW-DF2": 2.7, "RPBE": 2.8}, "spread_in_decades": 2.5}, {"celsius": 800, "log10_per_second": {"r²SCAN+rVV10": 3.0, "HSE06-D3(BJ)": 3.6, "rev-vdW-DF2": 5.0, "RPBE": 5.0}, "spread_in_decades": 2.0}, {"celsius": 1000, "log10_per_second": {"r²SCAN+rVV10": 4.9, "HSE06-D3(BJ)": 5.4, "rev-vdW-DF2": 6.5, "RPBE": 6.6}, "spread_in_decades": 1.6}]}, {"of": "Backwards from the path's end over the saddle. The molecule can desorb instead, so this doesn't rank gases by how readily they react.", "rates": [{"celsius": 400, "log10_per_second": {"r²SCAN+rVV10": 12.1, "HSE06-D3(BJ)": 12.0, "rev-vdW-DF2": 12.0, "RPBE": null}, "spread_in_decades": 0.1}, {"celsius": 600, "log10_per_second": {"r²SCAN+rVV10": null, "HSE06-D3(BJ)": 12.3, "rev-vdW-DF2": 12.3, "RPBE": null}}]}]}, "notes": ["HSE06-D3(BJ)'s values are less sure, since the program warned of the surface before the step, the saddle, the path's end and the surface after the step (dispersion reference change)."], "states": {"about": "All of these are r²SCAN+rVV10's, unless a key names another method. An atom's number is its place in the cell, and a bonded neighbour is any atom within about 1.3 times the sum of the covalent radii, which at a saddle can be a mere contact. Energies count from the surface before the step, with any arriving gas far away. An imaginary wavenumber is from DFT's curvature along a direction that the optimiser's model gave, so its size is a lower limit. Stiff vibrations are the harmonic ones above 1300 cm⁻¹, of the atoms around the reacting bonds alone. Bader's charges are left out where their basins were doubtful, and on a slab with covalent bonds between like atoms, where their signs can mislead. Löwdin's are on another scale, and are too positive by the electrons that their orbitals miss, as their mean shows. Atoms' moments are Hirshfeld's. A slab's gap and edges are those of the whole thin slab at its k-points, surface states and underside included, so they aren't the material's own. Those points omit Γ, so they can overstate even the slab's gap, and serve only to compare states. Where a molecule has no bound empty level, its LUMO is a state of its box. The dipole is the whole cell's, and is positive where its positive end is on top.", "in_order": [{"state": "the surface before the step", "is": "a minimum", "energy_eV": 0.0, "lengths_Å": {"Cl146–H145": 3.82, "Si15–H145": 1.49, "Si11–Cl146": 2.08}, "stiff_vibrations_per_cm": [2178], "bonded_neighbours_Å": {"Si11": "Cl146 2.08, Si23 2.33, Si27 2.34, Si12 2.40", "Si15": "H145 1.49, Si31 2.34, Si27 2.35, Si16 2.39", "H145": "Si15 1.49", "Cl146": "Si11 2.08"}, "loewdin_charges_e": {"Si11": 0.39, "Si15": 0.18, "H145": -0.03, "Cl146": -0.24, "mean of all atoms": 0.04}, "moments_muB": {"cell": 1.0, "Si16": 0.56, "Si8": 0.55, "Si12": -0.54}, "gap_eV": {"r²SCAN+rVV10": 0.54, "HSE06-D3(BJ)": 0.9}, "band_edges_from_the_vacuum_eV": {"r²SCAN+rVV10": {"highest_filled": -5.19, "lowest_empty": -4.65}, "HSE06-D3(BJ)": {"highest_filled": -5.35, "lowest_empty": -4.44}}, "dipole_e_Å": -0.24}, {"state": "the path's start", "is": "a minimum", "energy_eV": 0.0, "lengths_Å": {"Cl146–H145": 3.82, "Si15–H145": 1.49, "Si11–Cl146": 2.08}}, {"state": "the saddle", "is": "a saddle", "energy_eV": 2.53, "lengths_Å": {"Cl146–H145": 1.29, "Si15–H145": 3.58, "Si11–Cl146": 2.84}, "angles_deg": {"Si15–H145–Cl146": 111, "Si11–Cl146–H145": 95}, "imaginary_wavenumber_per_cm": 225, "stiff_vibrations_per_cm": [2884], "bonded_neighbours_Å": {"Si11": "Si23 2.31, Si27 2.32, Si12 2.36", "Si15": "Si16 2.35, Si31 2.37, Si27 2.37", "H145": "Cl146 1.29", "Cl146": "H145 1.29"}, "loewdin_charges_e": {"Si11": 0.26, "Si15": -0.17, "H145": 0.28, "Cl146": -0.06, "mean of all atoms": 0.04}, "moments_muB": {"cell": 1.0, "Si8": 0.57}, "gap_eV": {"r²SCAN+rVV10": 0.54, "HSE06-D3(BJ)": 0.9}, "dipole_e_Å": -0.09}, {"state": "the path's end", "is": "a minimum", "energy_eV": 2.43, "lengths_Å": {"Cl146–H145": 1.34, "Si15–H145": 5.16, "Si11–Cl146": 3.4}, "stiff_vibrations_per_cm": [2075], "bonded_neighbours_Å": {"Si11": "Si23 2.30, Si27 2.31, Si12 2.34", "Si15": "Si16 2.35, Si31 2.37, Si27 2.37", "H145": "Cl146 1.34", "Cl146": "H145 1.34"}, "loewdin_charges_e": {"Si11": 0.27, "Si15": -0.11, "H145": 0.21, "Cl146": -0.22, "mean of all atoms": 0.04}, "moments_muB": {"cell": 1.0, "Si8": 0.57}, "gap_eV": {"r²SCAN+rVV10": 0.5, "HSE06-D3(BJ)": 0.87}, "dipole_e_Å": -0.36}, {"state": "the surface after the step", "is": "a minimum", "bonded_neighbours_Å": {"Si11": "Si23 2.31, Si27 2.31, Si12 2.33", "Si15": "Si16 2.35, Si27 2.37, Si31 2.37"}, "loewdin_charges_e": {"Si11": 0.24, "Si15": -0.12, "mean of all atoms": 0.04}, "moments_muB": {"cell": 1.0, "Si8": 0.57}, "gap_eV": {"r²SCAN+rVV10": 0.56, "HSE06-D3(BJ)": 0.92}, "band_edges_from_the_vacuum_eV": {"r²SCAN+rVV10": {"highest_filled": -5.21, "lowest_empty": -4.65}, "HSE06-D3(BJ)": {"highest_filled": -5.36, "lowest_empty": -4.44}}, "dipole_e_Å": -0.23}, {"state": "the leaving gas", "is": "a molecule of HCl", "lengths_Å": {"Cl146–H145": 1.28}, "stiff_vibrations_per_cm": [2975], "bonded_neighbours_Å": {"H145": "Cl146 1.28", "Cl146": "H145 1.28"}, "loewdin_charges_e": {"H145": 0.28, "Cl146": -0.19, "mean of all atoms": 0.05}, "homo_lumo_gap_eV": {"r²SCAN+rVV10": 7.77, "HSE06-D3(BJ)": 8.29}}]}, "structures": {"about": "Positions in Å of the reacting groups and the atoms that hold them, with the vacuum along +z. The slab is periodic in its plane, so two bonded atoms may be printed a cell apart. The minima and saddles are r²SCAN+rVV10's.", "the path's start": "Si11 8.43 7.73 14.96; Si12 10.83 7.69 14.91; Si15 8.44 11.52 15.01; Si16 10.83 11.54 14.93; Si23 7.73 5.84 13.80; Si27 7.79 9.64 13.77; Si31 7.78 13.39 13.76; H145 7.89 11.54 16.39; Cl146 7.70 7.76 16.91", "the saddle": "Si11 8.70 7.75 14.61; Si12 10.96 7.68 15.28; Si15 8.30 11.51 15.28; Si16 10.54 11.52 14.54; Si23 7.74 5.82 13.78; Si27 7.81 9.73 13.78; Si31 7.79 13.30 13.82; H145 6.57 8.77 16.80; Cl146 7.40 7.84 17.14", "the path's end": "Si11 8.71 7.75 14.55; Si12 10.93 7.68 15.26; Si15 8.31 11.52 15.29; Si16 10.53 11.53 14.54; Si23 7.73 5.81 13.78; Si27 7.80 9.74 13.81; Si31 7.79 13.30 13.82; H145 5.08 7.68 16.49; Cl146 6.33 7.70 16.97"}, "notes_on_the_results": {"doubts": ["At the saddle none of the step's own bonds is clearly forming or breaking: each is either well beyond a bond's length or little changed by the unstable mode, in which H145 moves most. So it's either a very loose saddle or that of another motion on the way, such as a group's turning. Values that rest on it are this path's, and a better path may lie lower."]}, "run_times": ["relaxations with the learned potential PET-MAD and D3(BJ) (146 atoms): 67 s on 8 vCPUs (AMD EPYC).", "r²SCAN+rVV10 relaxation in our DFT code, with the learned potential PET-MAD choosing the steps, 7 runs (144 to 146 atoms): 403 to 820 s each on 16 vCPUs (AMD EPYC, Intel Xeon).", "r²SCAN+rVV10 single point in our DFT code, with a search for lower electronic states, 10 runs (144 to 146 atoms): 222 to 428 s each on 16 vCPUs (AMD EPYC).", "search for the step's paths with the learned potential PET-MAD and D3(BJ) (146 atoms): 892 s on 16 vCPUs (AMD EPYC).", "r²SCAN+rVV10 search for saddles and their ends in our DFT code, with the learned potential PET-MAD choosing the steps (146 atoms): 5,816 s on 16 vCPUs (AMD EPYC).", "r²SCAN+rVV10 relaxation of a molecule in our DFT code, with the learned potential PET-MAD choosing the steps (2 atoms): 19 s on 8 vCPUs (Intel Xeon).", "r²SCAN+rVV10 single point of a molecule in our DFT code, with a search for lower electronic states, 2 runs (2 atoms): 15 to 18 s each on 8 vCPUs (AMD EPYC).", "rev-vdW-DF2 single point of a molecule in our DFT code, with a search for lower electronic states (2 atoms): 15 s on 8 vCPUs (AMD EPYC).", "RPBE single point of a molecule in our DFT code, with a search for lower electronic states (2 atoms): 8 s on 8 vCPUs (AMD EPYC).", "HSE06-D3(BJ) single point of a molecule in our DFT code, with a search for lower electronic states (2 atoms): 14 s on 8 vCPUs (AMD EPYC).", "rev-vdW-DF2 single point in our DFT code, with a search for lower electronic states (146 atoms): 210 s on 16 vCPUs (AMD EPYC).", "RPBE single point in our DFT code, with a search for lower electronic states (146 atoms): 135 s on 16 vCPUs (AMD EPYC).", "HSE06-D3(BJ) single point in our DFT code, with a search for lower electronic states (146 atoms): 21 s on one H200.", "r²SCAN+rVV10 single point in our DFT code, with a search for lower electronic states (146 atoms): 448 s on 32 vCPUs (AMD EPYC).", "rev-vdW-DF2 single points on 3 structures in our DFT code, with a search for lower electronic states (146 atoms): 409 s on 16 vCPUs (AMD EPYC).", "RPBE single points on 3 structures in our DFT code, with a search for lower electronic states (146 atoms): 322 s on 16 vCPUs (AMD EPYC).", "HSE06-D3(BJ) single points on 3 structures in our DFT code, with a search for lower electronic states (146 atoms): 50 s on one H200.", "r²SCAN+rVV10 single points on 3 structures in our DFT code, with a search for lower electronic states (146 atoms): 1,460 s on 32 vCPUs (Intel Xeon).", "r²SCAN+rVV10 force constants by finite differences in our DFT code, 4 runs (144 to 146 atoms): 1,556 to 3,090 s each on 16 vCPUs (AMD EPYC).", "r²SCAN+rVV10 force constants by finite differences in our DFT code (2 atoms): 28 s on 8 vCPUs (AMD EPYC)."]}